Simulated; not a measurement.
{"what": "Modifying a surface, as before an etch: O replaced by 2 Cl, on bare NiO(100)", "coverage": "8 exchanges in the cell, which is 5.8 per nm², or 1/2 for each (1×1) cell of the unreconstructed face", "series": "The coverage changes, through 1, 4 and 8 in the cell.", "method": "Plane-wave PAW DFT in our DFT code, with a smooth cutoff centred on 570 eV, a Γ-centred 2×2 mesh, a dipole correction, and Gaussian smearing of 0.02 eV, extrapolated to zero. Slabs and gases were relaxed in r²SCAN+rVV10. RPBE, rev-vdW-DF2 and HSE06 are single points on the r²SCAN+rVV10 structures and lattice, and of those only rev-vdW-DF2 has dispersion. The cell keeps the untreated lattice, so a modified layer can be strained. Energies have no zero-point, thermal or spin–orbit terms, and none is a barrier. Each slab's energy had a search for lower electronic states, spin-polarised ones included (a lighter one in HSE06). Each gas is the lowest of a few shapes, in each functional's own lowest spin, which needn't be the measured ground state.", "starting_surface": "Ni₄₈O₄₈, over 137.8 Å². The slab was cut from the bulk crystal, with 3 planes, of which the lowest is held. Its (111) planes of Ni have opposed moments, and the lattice is cubic, at that state's relaxed volume. Its back is bare and relaxed. No Hubbard U is applied to Ni.", "search": "Basin hopping with short anneals, on the learned potentials PET-MAD-XS and PET-MAD-S (1.6), which have no spin, tried 37,776 structures, with the added atoms on the surface, in its bonds and beneath it. Those potentials can distort this magnet or its layer, so another learned potential relaxed and ranked their lowest again, beside 100 fresh starts. From the lowest, 816 more were tried on that potential. The surface's own atoms could move, but none was added or lost beyond the exchange, which fixes only the net composition. A structure didn't count if a molecule had come off, if two like added atoms had bonded, if one lay among the held atoms, or if it stood over 6 Å above the starting top. DFT calculated 14 of them and relaxed 7, with PET-MAD-S choosing the optimiser's steps. DFT began each in the starting surface's magnetic order, and only the lowest few had a search for others, which tries some collinear ones. The lowest in this cell needn't be the real surface's form, nor one that it can reach.", "known_errors": "This surface's values haven't been checked against measurements. On elemental metals, r²SCAN+rVV10 overbound 14 measured adatoms by a mean 12% of their bonds (0.41 eV), and RPBE erred by 5%. Against nine measured enthalpies of reactions among main-group gases, the bare electronic energies were off by a mean 2% (0.16 eV) in r²SCAN+rVV10, 8% in RPBE, 5% in rev-vdW-DF2 and 2% in HSE06. Against four of tungsten's fluorides, which also lack spin–orbit coupling, r²SCAN+rVV10 overbound by a mean 7% (0.9 eV). Removal energies haven't been checked against measurements, and aren't etch rates. They can jump by several eV between coverages, with how well the hole heals. Of about 1,600 whose remaining atoms another calculation also reached, a fifth were over 10% lower with the rest in its lowest known form. RPBE's removal energies can be far below the others'. In one test each on Si, TiN and HfO₂, relaxing the slabs in RPBE at its own volume raised them by 1, 5 and 19% (up to 0.65 eV), which closed under a fifth of that difference. A second search, twice as hard and from another seed, ended over 0.05 eV a cell above or below the first in 3 of 78 plain overlayers, and in 33 of 76 rebuilt layers. Those 33 differed by a median 3% of the mean reaction energy (0.04 eV), and four by over 10%. On the same structures and one k-point, VASP differed from our DFT code by a mean 0.7% in both 173 reaction energies (0.01 eV) and 100 removal energies (0.03 eV). Lower structures can still have been missed. A rebuilt layer's shift of levels depends on the structure that its search ended in, which all the methods share. In 76 such layers a second search moved it by a mean 22% (0.24 eV) in r²SCAN+rVV10, and by up to 2 eV, with a change of sign. It moved 78 plain overlayers' shifts by a mean 4%, and seven of those by 0.05 to 0.5 eV.", "lowest_structure_in_r²SCAN+rVV10": "Back bonds broken in the cell, besides those of the atoms that were exchanged: 7. Added atoms that lie beneath a neighbour: 5. Atoms other than H, N, O, S and halogens that lie over 1.2 Å from the starting places that they best match: 6 Ni (up to 5.1 Å; 5 lifted by over 1.5 Å, and at most 2.7). New bonds among the surface's own atoms: 1 Ni–O.", "reaction_energies_eV (negative is downhill)": [{"reaction": "O(surface) + 2 HCl(g) → 2 Cl(surface) + H₂O(g)", "mean_from_the_starting_surface": {"r²SCAN+rVV10": -1.51, "RPBE": -1.12, "rev-vdW-DF2": -1.62, "HSE06": -1.21}, "methods_on_its_sign": "they agree", "mean_from_4_to_8_in_the_cell": {"r²SCAN+rVV10": -1.51, "RPBE": -1.09, "rev-vdW-DF2": -1.57, "HSE06": -1.25}}, {"reaction": "O(surface) + Cl₂(g) → 2 Cl(surface) + 1/2 O₂(g)", "mean_from_the_starting_surface": {"r²SCAN+rVV10": -0.95, "RPBE": -0.57, "rev-vdW-DF2": -0.91, "HSE06": -0.56}, "methods_on_its_sign": "they agree"}], "taking_off_an_atom": {"about": "The energy to take one atom of the surface into the gas, alone or with ligands from within 5 Å. A learned potential ranked up to 12 unlike atoms that have enough within that reach, mostly with only their own and the nearest others, and DFT relaxed what the easiest of those left behind. That had no further search, so each value is an upper bound on its reaction's energy in this cell. A lone atom was taken from a modified site. Bonds and moves are net changes, since a like atom can drop into the hole. Only these products were tried.", "from_this_surface": [{"leaves_as": "NiCl₂(g)", "its_unpaired_electrons_in_r²SCAN+rVV10": 2, "energy_eV": {"r²SCAN+rVV10": 2.51, "RPBE": 0.68, "rev-vdW-DF2": 1.89, "HSE06": 1.7}, "methods_on_the_sign": "they agree", "bonds_cut": {"Ni–Cl": 5}, "net_bonds_gained_by_the_rest": {"Ni–Cl": 1}, "its_ligands": "It had 2 of its 2 ligands already.", "atoms_tried": 12, "largest_move_of_the_rest_Å": 2.25}]}, "the_modified_layer": {"about": "All in r²SCAN+rVV10, as means over each group. For the surface's own atoms, two numbers are the values before and after the modification. Bonds are judged by distance. A back bond joins two of the starting surface's atoms, other than H and terminal groups, and counts as broken once it's 25% longer or another atom has gone into it. ICOHP (more negative for a stronger covalent bond, and not a bond energy) and the bond order ICOBI come from our DFT code's own, still provisional projection, and compare only between bonds of the same elements. Bader's charges are left out where their basins are in doubt. Löwdin's depend on the projection, and show only trends.", "added_atoms": [{"atoms": "6 Cl, bonded to 3 Ni", "height_over_those_Å": 1.14, "Bader_charge_e": -0.6, "Löwdin_charge_e": -0.48, "Cl–Ni": {"length_Å": 2.424, "range_Å": [2.35, 2.51], "ICOHP_eV": -1.46, "ICOBI": 0.24}}, {"atoms": "5 Cl, bonded to 2 Ni", "height_over_those_Å": 1.25, "Bader_charge_e": -0.58, "Löwdin_charge_e": -0.49, "Cl–Ni": {"length_Å": 2.308, "range_Å": [2.25, 2.43], "ICOHP_eV": -2.02, "ICOBI": 0.35}}, {"atoms": "4 Cl, bonded to 4 Ni, with at least one of those over 0.6 Å above it", "height_over_those_Å": 0.14, "Bader_charge_e": -0.58, "Löwdin_charge_e": -0.42, "Cl–Ni": {"length_Å": 2.4, "range_Å": [2.27, 2.58], "ICOHP_eV": -1.4, "ICOBI": 0.21}}, {"atoms": "1 Cl, bonded to 5 Ni, with at least one of those over 0.6 Å above it", "height_over_those_Å": 0.16, "Bader_charge_e": -0.61, "Löwdin_charge_e": -0.44, "Cl–Ni": {"length_Å": 2.504, "range_Å": [2.38, 2.61], "ICOHP_eV": -1.09, "ICOBI": 0.16}}], "lowest_and_highest_added_atom_over_the_starting_top_Å": [0.27, 3.33], "mean_distance_to_the_nearest_like_added_atom_Å": {"Cl": 3.22}, "the_surface's_atoms": [{"atoms": "7 Ni, bonded to 1 Cl of the added atoms", "rise_Å": 0.0, "Bader_charge_e": [1.24, 1.23], "change_of_Löwdin_charge_e": 0.0, "size_of_the_Hirshfeld_moment_μB": [1.57, 1.55], "back_bonds_an_atom": {"before": 5.9, "kept": 4.9, "lost_in_the_exchange": 1.0}, "kept_back_bonds": {"to": "O", "length_Å": [2.071, 2.057], "ICOHP_eV": [-1.73, -1.83], "ICOBI": [0.235, 0.256]}}, {"atoms": "4 Ni, bonded to 2 Cl of the added atoms", "rise_Å": 0.11, "Bader_charge_e": [1.24, 1.2], "change_of_Löwdin_charge_e": -0.07, "size_of_the_Hirshfeld_moment_μB": [1.6, 1.53], "back_bonds_an_atom": {"before": 5.0, "kept": 3.8, "lost_in_the_exchange": 1.2}, "kept_back_bonds": {"to": "O", "length_Å": [2.066, 2.046], "ICOHP_eV": [-1.76, -1.84], "ICOBI": [0.265, 0.268]}}, {"atoms": "3 Ni, bonded to 3 Cl of the added atoms", "rise_Å": 0.14, "Bader_charge_e": [1.24, 1.18], "change_of_Löwdin_charge_e": -0.09, "size_of_the_Hirshfeld_moment_μB": [1.6, 1.54], "back_bonds_an_atom": {"before": 5.0, "kept": 3.0, "lost_in_the_exchange": 2.0}, "kept_back_bonds": {"to": "O", "length_Å": [2.065, 2.053], "ICOHP_eV": [-1.75, -1.81], "ICOBI": [0.266, 0.27]}}, {"atoms": "1 lifted Ni, bonded to 3 Cl of the added atoms", "rise_Å": 1.55, "Bader_charge_e": [1.24, 1.15], "change_of_Löwdin_charge_e": -0.09, "size_of_the_Hirshfeld_moment_μB": [1.6, 1.56], "back_bonds_an_atom": {"before": 5.0, "kept": 1.0, "broken": 1.0, "lost_in_the_exchange": 3.0}, "kept_back_bonds": {"to": "O", "length_Å": [2.072, 1.872], "ICOHP_eV": [-1.81, -2.69], "ICOBI": [0.263, 0.458]}}, {"atoms": "1 Ni, bonded to 4 Cl of the added atoms", "rise_Å": 1.48, "Bader_charge_e": [1.24, 1.11], "change_of_Löwdin_charge_e": -0.13, "size_of_the_Hirshfeld_moment_μB": [1.6, 1.54], "back_bonds_an_atom": {"before": 5.0, "kept": 1.0, "broken": 1.0, "lost_in_the_exchange": 3.0}, "kept_back_bonds": {"to": "O", "length_Å": [2.077, 1.963], "ICOHP_eV": [-1.79, -2.03], "ICOBI": [0.259, 0.354]}}, {"atoms": "2 lifted Ni, bonded to 4 Cl of the added atoms", "rise_Å": 2.17, "Bader_charge_e": [1.24, 1.11], "change_of_Löwdin_charge_e": -0.12, "size_of_the_Hirshfeld_moment_μB": [1.6, 1.56], "back_bonds_an_atom": {"before": 5.0, "kept": 0.0, "broken": 1.5, "lost_in_the_exchange": 3.5, "new": {"O": 0.5}}}, {"atoms": "2 lifted Ni, bonded to 5 Cl of the added atoms", "rise_Å": 2.15, "Bader_charge_e": [1.24, 1.12], "change_of_Löwdin_charge_e": -0.13, "size_of_the_Hirshfeld_moment_μB": [1.6, 1.54], "back_bonds_an_atom": {"before": 5.0, "kept": 0.5, "broken": 1.0, "lost_in_the_exchange": 3.5}, "kept_back_bonds": {"to": "O", "length_Å": [2.079, 2.046], "ICOHP_eV": [-1.78, -1.77], "ICOBI": [0.259, 0.283]}}], "broken_back_bonds_in_the_cell": 7, "the_cell's_net_and_summed_absolute_moments_μB": {"before": [-0.0, 77.9], "after": [0.0, 78.3]}}, "levels_eV": {"about": "The edges are the highest filled and lowest empty levels on the mesh, from the vacuum over the top face. The whole slab's are often states of its untreated back, so the upper half's take only levels with a third or more of their weight above about the starting slab's middle, and can jump by 1 eV or more as a level crosses that share. They are a thin slab's, which may be surface states, and aren't the bulk's ionisation energy or electron affinity.", "edges": {"r²SCAN+rVV10": {"before": {"whole_slab": [-4.8, -2.91], "upper_half": [-4.8, -2.91]}, "after": {"whole_slab": [-6.0, -5.56], "upper_half": [-6.01, -5.56]}}, "HSE06": {"before": {"whole_slab": [-5.6, -2.01], "upper_half": [-5.6, -2.01]}, "after": {"whole_slab": [-6.7, -4.64], "upper_half": [-6.86, -4.64]}}}, "rise_of_the_vacuum_level_over_the_held_atoms'_potential": {"r²SCAN+rVV10": 1.22, "RPBE": 1.5, "rev-vdW-DF2": 1.37, "HSE06": 1.14}}, "other_structures": {"others_that_r²SCAN+rVV10_relaxed_to_within_0.01_to_0.2_eV_a_cell": 0, "some_with_other_sites_or_bonds (which needn't be the next lowest)": [{"r²SCAN+rVV10_energy_above_this_one_eV_a_cell": 0.38, "added_atoms": "6 Cl bonded to 3 Ni; 5 Cl bonded to 2 Ni; 4 Cl bonded to 4 Ni, with at least one of those over 0.6 Å above it; 1 Cl bonded to 5 Ni, with at least one of those over 0.6 Å above it. Broken bonds of the surface's own: 8. New ones: 1."}, {"r²SCAN+rVV10_energy_above_this_one_eV_a_cell": 1.51, "added_atoms": "6 Cl bonded to 2 Ni; 5 Cl bonded to 5 Ni, with at least one of those over 0.6 Å above it; 4 Cl bonded to 3 Ni; 1 Cl bonded to 4 Ni, with at least one of those over 0.6 Å above it. Broken bonds of the surface's own: 8."}]}, "structure": {"about": "Relaxed in r²SCAN+rVV10, in Cartesian Å, and without its 32 deepest atoms.", "cell": [[11.737, 0.0, 0.0], [0.0, 11.737, 0.0], [0.0, 0.0, 24.0]], "added": ["Cl 0.18 11.61 9.45", "Cl 0.09 3.34 9.31", "Cl 1.87 8.49 9.16", "Cl 8.85 8.86 8.74", "Cl 3.39 3.14 8.67", "Cl 5.70 5.56 8.65", "Cl 5.68 9.03 8.64", "Cl 8.96 5.43 8.63", "Cl 3.40 11.68 8.62", "Cl 9.50 1.59 7.79", "Cl 1.49 4.94 6.60", "Cl 1.23 1.51 6.50", "Cl 3.92 7.32 6.50", "Cl 10.45 10.51 6.49", "Cl 10.63 7.30 6.47", "Cl 1.65 9.87 6.39"], "others": ["Ni 1.57 1.60 8.80", "Ni 7.30 7.25 8.37", "Ni 0.26 9.76 8.18", "Ni 3.56 9.46 7.71", "Ni 11.06 4.68 7.65", "Ni 3.61 5.23 7.58", "O 7.31 7.33 6.34", "Ni 8.78 8.85 6.33", "Ni 8.64 0.16 6.25", "Ni 3.11 0.03 6.21", "Ni 8.80 5.74 6.21", "Ni 5.95 8.93 6.21", "Ni 3.07 2.97 6.19", "Ni 5.94 5.78 6.16", "Ni 8.72 2.93 6.15", "O 4.54 10.35 6.14", "O 10.11 4.28 6.09", "O 4.52 4.35 6.09", "Ni 5.89 0.05 6.08", "Ni 5.89 2.93 6.07", "O 7.39 10.32 6.06", "O 4.43 1.51 6.03", "O 7.32 4.38 6.01", "O 7.22 1.50 6.00", "O 8.86 8.80 4.17", "O 8.88 0.03 4.15", "O 5.88 8.78 4.14", "O 2.88 2.97 4.14", "O 2.90 0.01 4.13", "Ni 10.36 4.41 4.12", "O 8.83 5.91 4.12", "O 5.86 5.94 4.11", "Ni 7.37 7.36 4.09", "Ni 4.38 10.23 4.08", "O 8.85 2.91 4.08", "Ni 10.36 7.34 4.07", "Ni 1.45 4.47 4.07", "Ni 10.36 10.28 4.06", "Ni 4.35 4.47 4.06", "Ni 7.38 10.28 4.05", "Ni 4.33 7.36 4.05", "O 5.86 11.72 4.04", "Ni 1.43 1.48 4.04", "Ni 1.46 10.25 4.04", "O 5.85 2.97 4.03", "Ni 4.39 1.48 4.03", "Ni 10.34 1.50 4.03", "Ni 7.36 4.42 4.02", "Ni 1.47 7.35 4.02", "Ni 7.34 1.48 4.01", "O 0.03 2.93 3.99", "O 0.02 0.03 3.98", "O 2.91 5.90 3.98", "O 0.04 5.90 3.98", "O 0.04 8.82 3.97", "O 2.92 8.80 3.97"]}, "run_times": ["r²SCAN+rVV10 relaxation of the starting surface in our DFT code, with other functionals' single points (96 atoms): 2,767 s on 16 vCPUs (AMD EPYC).", "r²SCAN+rVV10 relaxations of a gas in our DFT code, with other functionals' single points, 5 runs (2 to 3 atoms): 93 to 1,291 s each on 8 vCPUs (AMD EPYC).", "r²SCAN+rVV10 relaxations with the treatment undone, in our DFT code (96 atoms): 1,412 s on 16 vCPUs (AMD EPYC).", "HSE06 single points in our DFT code, from r²SCAN+rVV10's states, 2 runs (96 to 104 atoms): 65 to 153 s each on one H100.", "basin hopping on the learned potentials PET-MAD-XS and PET-MAD-S (1.6), 2 runs (104 atoms): 3,195 to 5,156 s each on 16 vCPUs (AMD EPYC).", "random changes to structures, with no calculation, 5 runs: 6 to 15 s each on 4 vCPUs (AMD EPYC).", "relaxations with a learned potential, and not DFT, 6 runs (101 to 104 atoms): 2 to 36 s each on one shared H100.", "anneals by molecular dynamics, and relaxations with a learned potential, and not DFT (104 atoms): 88 s on one shared H100.", "r²SCAN+rVV10 relaxations of a coverage's candidates in our DFT code, with other functionals' single points (104 atoms): 24,365 s on 16 vCPUs (AMD EPYC).", "r²SCAN+rVV10 relaxations of the surfaces that products leave behind, in our DFT code, with other functionals' single points (101 atoms): 10,777 s on 16 vCPUs (AMD EPYC)."]}